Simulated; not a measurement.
{"formula": "SrMoO3", "space_group": "C2/m", "property": "core-level shift in X-ray photoemission", "of": {"line": "Sr 3d", "reference": "strontium, in space group 225"}, "method": {"name": "r²SCAN without a U or spin–orbit coupling, with a core electron lifted to the Fermi level on one atom in a supercell of 40 atoms, and the valence electrons relaxed (ΔSCF). Our own script subtracts the reference crystal's result", "program": "VASP 6.6.1", "known_error": "Our only tests on magnets were ten lines of Fe, Co, Ni, NiO, Co₃Sn₂S₂, CuBi₂O₄ and VN (to which r²SCAN gives moments), of which divalent Cu's lay 1.5 eV below the measured one, and the others from 0.7 below to 0.4 above, while in ionic oxides without moments most lines were about 1 eV too high."}, "notes": ["A positive shift is a higher binding energy than the reference's. The initial-state part is from the level's depth in the ground state, and the screening part is positive where the hole is screened less well than in the reference. Satellites, vibrations and surfaces are left out.", "The level's depth is from the crystal's own cell, and the screening part from two runs of the supercell with the same settings, with the hole and without. There the hole's atom is a species of its own, and the others may have softer PAW files.", "The reference was calculated at its measured structure.", "The remaining notes are on the crystal's structure and ground state.", "The gap in r²SCAN+U may be too narrow, but a U on Mo or W can also open a gap in a crystal that is really a metal.", "r²SCAN+U can choose the wrong magnetic order, or give one to a crystal that really has none.", "With a U, an order of the d orbitals can distort a crystal far more than it really does."], "caution": "Some of these results are doubtful; see the notes after them.", "structure": {"cell": {"a": 7.874, "b": 8.086, "c": 5.596, "beta": 133.94}, "sites": [["Sr", "4i", 0.2489, 0, 0.4986], ["Mo", "4e", 0.25, 0.25, 0], ["O", "4g", 0, 0.2223, 0], ["O", "4h", 0, 0.2142, 0.5], ["O", "4i", 0.3062, 0, 0.0582]], "relaxed_in": "r²SCAN+U (U = 2.7 eV on Mo)", "starting_structure": "a calculated one from the Materials Project"}, "values": {"binding_energy_shift_eV": null, "counted_from": "the Fermi level", "reference_counted_from": "the Fermi level"}, "ground_state": {"method": "r²SCAN+U", "program": "our DFT code", "energy_above_hull_meV_per_atom": 9, "magnetic_order": "antiferromagnetic"}, "notes_on_the_results": {"notes": ["Without any hole, VASP's electrons ended with no gap, and so not in the crystal's own state. These numbers are that other state's, and aren't counted as this crystal's values.", "These are the figures that aren't counted. Sr: 133.66 eV, which is 0.54 lower than in strontium: −1.61 from the level's depth in the ground state, and +1.07 from the screening of the hole.", "The spins were started in the crystal's antiferromagnetic order, but without its U. The reference, strontium, is calculated with no moments allowed, so any shift includes what the moments themselves do.", "Its ground state has a gap, but any that it has in VASP's r²SCAN is too narrow to be told from none on this mesh, so it is treated as a metal.", "The remaining notes are on the crystal's structure and ground state.", "The crystal's relaxation began in space group Imma with 10 atoms in the primitive cell, and didn't keep that symmetry.", "The crystal lies 9 meV per atom above another structure of this formula, one from the Materials Project in space group P-1.", "Against the structure on which the magnetic orders were first compared, the lowest one's relaxation strains the crystal by up to 1.3% and shifts atoms by up to 0.09 Å."]}, "run_times": {"this_property": ["VASP, r²SCAN ground state with its core levels, 2 runs: 19 s (1 atom, 16×16×16 k-mesh) and 11 min (20 atoms, 150 k-points, spin-polarised) on 16 vCPUs (AMD EPYC).", "VASP, r²SCAN ΔSCF core-level binding energy from a ground state and a core-hole run, 2 runs: 13 min (27 atoms, 16 k-points) and 40 min (40 atoms, 48 k-points, spin-polarised) on 16 vCPUs (Intel Xeon).", "Together these used 17 vCPU-hours.", "Its runs, timed or not, include those on its reference."]}}